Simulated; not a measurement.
{"fragment": "SiCl2F", "formula": "SiCl2F", "face": "tetragonal WSi₂(112)", "about": "Part of a network of reactions for the thermal atomic layer deposition of WSi2 on itself. The slab was cut from the crystal at rev-vdW-DF2's lattice (a = 3.226, c = 7.858 Å), and is 8.4 Å thick, with its lowest 57% of atoms held and Si outermost. In rev-vdW-DF2 it had the lowest surface energy of 19 endings of 9 low-index faces that aren't polar, each in its smallest cell, at chemical potentials midway between those of the film's equilibria with its two neighbouring solids. In rev-vdW-DF2's tests of this slab with Cl, CO and an adatom, a finer k-mesh than the energies' moved an energy of adsorption by up to 0.005 eV (0.3%), a wider cell (where the site was the same) by 0.04 eV (2.4%), and more held layers by 0.09 eV (5.5%), where the percentages are of those energies' mean size. Its outer atoms shift off their symmetric places, in patterns that lie within 0.02 eV a cell of one another. The film is taken to be this form of the crystal, though it may grow in another, or be amorphous.", "method": "Plane-wave PAW DFT. rev-vdW-DF2 made the structures and vibrations, from starts that learned potentials proposed, and r²SCAN+rVV10, optB88-vdW and RPBE are single points on those structures. optB88-vdW is close kin to rev-vdW-DF2, so their agreement shows little, and RPBE has no dispersion, so it binds large fragments too weakly. A star marks what is adsorbed. Each fragment is alone in its cell on a clean face, where a film that grows is crowded and rough. Energies are electronic, with no zero-point energy unless they say so. The slab is W24Si60, with its lowest 48 atoms held, in a cell of 1.24 nm² by 25 Å, with a dipole correction. Its k-mesh is 2×2 shifted for structures and 3×3 for energies, which are extrapolated from a Gaussian smearing of 0.2 eV. Each energy had a search for lower electronic states. rev-vdW-DF2's also tested for a magnet, and the other methods have spin only where it found one. Free molecules and solids were relaxed in rev-vdW-DF2 too, in cells and meshes of their own, and each method has one cutoff for them and the slab. Atoms count as bonded within 1.22 times the sum of their covalent radii plus 0.1 Å, and hollows of different stacking aren't told apart. Wavenumbers are with the slab held still, so by the reduced mass the stretch of a bond to one of its atoms is too low, by up to about half where that atom is much the lighter.", "search": "The learned potential PET-MAD relaxed 112 starts, which were made by docking it at random sites. It then tried 64 changes to the lowest. Another learned potential relaxed 144 more starts. DFT relaxed 5 of the proposed structures.", "known_errors": ["Against 9 binding energies of H, O and small molecules on Ru, Rh and Ir, derived from measurements, the mean absolute error was 0.33 eV (29% of the mean size) in rev-vdW-DF2, 0.49 (43%) in r²SCAN+rVV10, 0.33 (29%) in optB88-vdW and 0.29 (25%) in RPBE. In rev-vdW-DF2, all of them were too strong. RPBE's error is mostly that of NH₃ and two alkanes, which it binds too weakly or not at all. In rev-vdW-DF2, 7 differences between them of over 0.2 eV (0.61 on average) were 25% off, and 100% had the right sign. So rev-vdW-DF2 missed our pass mark (0.2 eV and 25%, with differences under 50% off and 85% right in sign). Trends between faces are barely tested. No measured case had a halogen, a precursor or a large ligand, or was on Mo or a compound.", "A random 75 early fragments were searched again, about three times as hard and from another seed. In rev-vdW-DF2 that found a state over 0.1 eV lower (3% of a mean formation energy) in 6 of them, by at most 0.8 eV. The larger ones among them had had about 50 to 65 starts on PET-MAD, where later ones have 112."], "first_starts_that_became_something_else_on_PET-MAD": {"SiClF* + Cl*": 19, "SiCl2* + F*": 6, "SiCl* + Cl* + F*": 2, "SiF* + 2 Cl*": 1}, "formation_energy_eV": {"reaction": "HF(g) + SiH4(g) + 2 HCl(g) → SiCl2F* + 3.5 H2(g)", "rev-vdW-DF2": -3.89, "r²SCAN+rVV10": -4.13, "optB88-vdW": -4.06, "RPBE": -3.07, "range": "1.06 eV, 28% of their mean size (0.24 eV without RPBE)", "signs": "agree"}, "in_rev-vdW-DF2": {"bonded": "Si to 1 Si", "bonds_to_the_slab_Å": {"Si2–Si(s)": [2.33]}, "own_bonds_Å": {"F1–Si2": 1.6, "Si2–Cl3": 2.06, "Si2–Cl4": 2.06}, "bader_charge_e": -0.3, "bader_charges_e": {"F1": -0.85, "Si2": 2.03, "Cl3": -0.74, "Cl4": -0.74}, "work_function_eV": {"clean": 4.63, "with_it": 5.06}, "largest_move_of_a_slab_atom_Å": 0.07, "wavenumbers_cm-1": "18 21 22 96 101 147 183 234 323 505 545 849", "structure_Å": "F1 0.00 0.00 3.15; Si2 0.87 1.12 2.39; Cl3 2.81 0.91 3.07; Cl4 0.14 2.95 3.01; Si(s) 0.84 0.98 0.06"}, "doubts": ["Some of these results are doubtful; see the notes after them."], "notes_on_the_results": {"doubts": ["In DFT 1 of its 5 starts didn't stay whole, and the lowest of those became SiClF* + Cl*, so this minimum may be a high and short-lived one, whose energy is no guide to how strongly the face binds it."]}, "run_times": ["a search for a fragment's poses with the learned potential PET-MAD (88 atoms): 416 s on 16 vCPUs (AMD EPYC).", "relaxations with a learned potential, and not DFT (88 atoms): 24 s on one shared H100.", "rev-vdW-DF2 relaxation of a slab, 6 runs (84 to 88 atoms): 26 to 197 s each on 16 vCPUs (AMD EPYC).", "rev-vdW-DF2 single point on a slab, with a search for lower electronic states, 3 runs (84 to 88 atoms): 16 to 260 s each on 16 vCPUs (AMD EPYC).", "r²SCAN+rVV10 single point on a slab, with a search for lower electronic states, 2 runs (84 to 88 atoms): 82 to 92 s each on 16 vCPUs (AMD EPYC).", "optB88-vdW single point on a slab, with a search for lower electronic states, 2 runs (84 to 88 atoms): 29 to 48 s each on 16 vCPUs (AMD EPYC).", "RPBE single point on a slab, with a search for lower electronic states, 2 runs (84 to 88 atoms): 19 to 33 s each on 16 vCPUs (AMD EPYC).", "rev-vdW-DF2 force constants of an adsorbate by finite differences in the DFT code (88 atoms): 298 s on 16 vCPUs (AMD EPYC)."]}